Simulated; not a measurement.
{"formula": "BeH2", "space_group": "Ibam", "property": "the elastic constants, and the bulk, shear and Young's moduli, in HSE06", "method": {"name": "small strains in HSE06, starting from the crystal as relaxed in HSE06", "program": "dft", "run_in": "HSE06", "as_run": ["The DFT code strained the relaxed crystal in HSE06. Its stresses are corrected for a coarse k-mesh by runs of r²SCAN."], "by_quantity": ["bulk modulus: HSE06, Hill's mean"], "in_general": "The crystal is relaxed in HSE06, with D3 dispersion if its ground state is in HSE06+D3 or has layers, chains or molecules, and strained slightly along each independent direction, in its magnetic order. Each cell's atoms are relaxed on a coarse k-mesh, and r²SCAN's change of stress on a fine one corrects for that, except in magnetic, correlated or nearly gapless insulators. The moduli are Hill's means at 0 K. The DFT code relaxes the crystal and each strained cell's atoms, and gives the stresses. Our own scripts combine them and fit the constants."}, "notes": ["The DFT code strained the relaxed crystal in HSE06. Its stresses are corrected for a coarse k-mesh by runs of r²SCAN."], "structure": {"cell": {"a": 4.117, "b": 8.925, "c": 7.618}, "sites": [["Be", "4a", 0, 0, 0.25], ["Be", "8j", 0.1192, 0.168, 0], ["H", "8j", 0.2254, 0.8113, 0], ["H", "16k", 0.225, 0.0884, 0.1519]], "relaxed_in": "HSE06", "starting_structure": "a measured one from the Crystallography Open Database"}, "values": {"bulk_modulus_in_HSE06_in_GPa": 25, "shear_modulus_in_HSE06_in_GPa": 26, "Young's_modulus_in_HSE06_in_GPa": 58}, "notes_on_the_results": {"notes": ["Elastic constants in GPa (atoms relaxed under strains of about 1%, x along a and y in the plane of a and b): C₁₁ = 46.0, C₁₂ = 0.3, C₁₃ = 1.9, C₂₂ = 71.3, C₂₃ = 11.8, C₃₃ = 93.4, C₄₄ = 32.7, C₅₅ = 14.6, C₆₆ = 24.3.", "A polycrystal, by Hill's mean: bulk modulus 25.0 GPa, shear modulus 25.9 GPa, Young's modulus 57.7 GPa, Poisson's ratio 0.12.", "Held at the hybrid's lattice and not its own, and with its atoms relaxed, r²SCAN gives a bulk modulus of 27.3 GPa and a shear modulus of 26.2 GPa."]}, "run_times": {"this_calculation": ["r²SCAN relaxation in a fixed cell for the elastic constants, 7 runs (18 atoms, 144 k-points): from 5 s (3 steps) to 14 s (5 steps) on 16 vCPUs, summing to 55 s.", "HSE06 relaxation in a fixed cell for the elastic constants, 6 runs (18 atoms, 24 k-points): from 4 s (2 steps) to 11 s (3 steps) on 16 vCPUs, summing to 45 s.", "r²SCAN single point for the elastic constants, 12 runs (18 atoms): from 4 s (24 k-points) to 8 s (144 k-points) on 4 vCPUs, summing to 76 s.", "Together these used 32 vCPU-minutes."]}}